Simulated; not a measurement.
{"material": "amorphous SiO₂/largely crystalline HfO₂ with an oxide layer of 75% Eu and 25% U", "family": "dipole layers between amorphous silica and largely crystalline hafnia", "design": {"dopant": "Eu", "codopant": "U", "share": 25}, "added_cations_1e14_per_cm2": {"Eu": 5.44, "U": 1.81}, "method": "Learned potentials made this structure. NEP89 quenched the two films, and PET-MAD relaxed them, and then, with every mass set to 25 u, melted the middle of the stack at 5000 K, held it at 3200 K for 4.5 ps, cooled it to 1400 K in 9 ps and then to 100 K, and relaxed it. r²SCAN in VASP at 420 eV (PAW, Γ point, dipole correction) then relaxed it for up to 12 steps, towards 0.12 eV/Å. Atoms tagged 0 stayed where the potentials put them, and those tagged 2 moved as one body. A threshold shift is the vacuum step of a blank, which is the same stack with a layer of HfO₂, less this stack's. The learned potential is poor for open 4f shells, so it melted Y in place of Eu, and only the DFT relaxation tells the two apart. There Eu is trivalent, with its 4f electrons held in the core, so their levels are left out of the gap. Our DFT code has no PAW file of Eu, Gd or Yb with 4f in the core, so VASP calculated these cells. The undoped ones are our DFT code's.", "check_against_measurements": "This method missed its check: for six elements, differences between mean shifts were 0.32 V off, where 0.25 was allowed and predicting no change gives 0.44. That supports a large change's direction, and not its size. The other quantities are unchecked. No measured shift was compared for Eu. No measured shift was compared for U.", "limits": "There is no silicon channel, gate metal or fixed charge, and the layer was put at the interface by hand. The potentials have no explicit long-range electrostatics. PET-MAD's energies favour large dipoles more than r²SCAN's do, so it probably exaggerates differences between layers. The slab's free faces can set its gap. The melt's height is fixed by an assumed volume for each oxide, which the added thickness mostly repeats.", "note": "This is one small glass. Its step scatters from glass to glass by 0.6 to 1.2 V, depending on the layer, so only the mean of many is a prediction. A state's shares are of its weight inside VASP's PAW spheres, and another division would give other shares.", "zero_of_the_shifts": "The blank only adds HfO₂ to HfO₂, which should shift nothing, yet its vacuum step lies 0.26 ± 0.05 V from that of the stack with no layer, for an unknown cause. So the zero of these shifts is unsure by about that much, and those from the blank were mostly more negative than the measured ones.", "threshold_shift_of_all_cells_V": {"mean": -0.337, "standard_error": 0.071, "cells": 123, "mean_from_the_stack_with_no_layer": -0.099}, "r2SCAN": {"vacuum_step_hafnia_less_silica_eV": -0.864, "slab_gap_eV": 0.796, "highest_filled_state_shares": {"O": 0.93, "Si": 0.0, "Hf": 0.06, "Eu": 0.01, "U": 0.0}, "lowest_empty_state_shares": {"O": 0.03, "Si": 0.0, "Hf": 0.0, "Eu": 0.0, "U": 0.97}, "threshold_shift_V": -0.744, "largest_force_left_eV_per_angstrom": 0.349, "dopants": {"Eu": {"effective_coordination_number": 5.01, "oxygen_bond_angstrom": 2.316, "share_of_its_oxygens_on_Si": 0.52, "share_of_its_oxygens_on_Hf": 0.44}, "U": {"effective_coordination_number": 5.19, "oxygen_bond_angstrom": 2.064, "share_of_its_oxygens_on_Si": 0.8, "share_of_its_oxygens_on_Hf": 0.0}}, "Si_O_Si_bridges": 37, "oxygens_on_one_Si": 22, "O_O_bonds": 0}, "structure_from_the_learned_potentials": {"cell_angstrom": [10.5, 10.5, 29.0], "elements": "O O O Si O Si O Si O O O Si Si O Si O Si O O Si O O O Si Si O O O Si Si O Si O Si O Si O Si O Si O O Si O Si O O O O Si O O O O O O O O O O Si O Si O Si O O O O O Si O Hf Hf O Hf O O O O O O Hf O Hf Hf O Hf O Hf O O O O O Hf Hf Hf O O Hf O Hf O O O O Hf Hf O O O Hf O O O Hf O O Hf O O O Hf O O O O O O Hf O Hf O O O Hf O O Hf O O Hf O Eu U O O O O Eu Eu O O Eu O U O Eu Eu O O O O O O O", "tags": "11101001101000111110100100000011100101010110010010110101001111001000111022211212212212111122111211121212112121212212112221222121211121221212122111111111111111111111111", "positions_angstrom": [[2.506, 5.88, 9.674], [0.64, 5.45, 14.133], [4.815, 0.126, 9.614], [3.048, 6.274, 8.236], [5.499, 5.328, 9.32], [3.704, 4.766, 5.77], [3.866, 1.414, 7.281], [3.661, 10.491, 10.754], [0.621, 9.968, 12.519], [5.513, 8.206, 5.156], [6.721, 5.32, 11.856], [8.765, 9.824, 6.088], [5.03, 0.634, 8.098], [2.208, 0.648, 5.332], [3.52, 8.362, 13.046], [5.57, 0.524, 13.769], [5.596, 6.911, 8.759], [8.677, 1.324, 13.84], [8.721, 10.329, 11.547], [8.962, 6.721, 6.28], [3.606, 9.096, 11.597], [8.94, 5.704, 7.559], [10.147, 10.12, 5.244], [2.176, 4.841, 10.846], [7.987, 1.631, 8.075], [7.657, 6.452, 5.309], [0.04, 3.918, 8.716], [5.44, 9.821, 7.206], [5.764, 9.775, 5.599], [8.961, 4.293, 8.356], [2.058, 3.337, 10.207], [8.411, 0.371, 15.195], [0.64, 1.455, 8.702], [3.611, 1.467, 5.68], [2.461, 5.691, 5.167], [7.357, 2.915, 16.553], [8.666, 0.412, 7.278], [5.075, 1.762, 12.873], [1.766, 6.825, 7.414], [1.03, 10.389, 8.893], [6.324, 6.992, 7.353], [8.125, 4.689, 9.749], [1.918, 6.375, 14.535], [6.371, 1.542, 8.148], [6.106, 6.777, 5.748], [7.517, 9.475, 15.211], [8.414, 3.063, 7.426], [5.112, 5.533, 5.344], [2.367, 10.497, 9.796], [1.471, 6.856, 5.805], [6.75, 7.223, 9.902], [0.016, 9.54, 9.833], [4.819, 0.511, 5.004], [4.614, 3.046, 13.768], [8.879, 8.308, 6.684], [3.264, 5.446, 14.951], [3.632, 4.993, 7.391], [3.628, 3.132, 5.358], [3.29, 4.934, 11.965], [8.35, 1.774, 9.662], [10.083, 9.403, 11.418], [3.912, 1.204, 11.824], [1.202, 9.896, 5.75], [1.726, 8.403, 5.271], [6.815, 5.57, 10.292], [1.096, 9.805, 7.355], [4.09, 7.516, 8.434], [7.354, 10.024, 5.272], [9.934, 0.15, 15.695], [10.394, 2.292, 11.078], [0.652, 2.738, 9.677], [10.402, 6.494, 5.538], [4.14, 9.387, 23.562], [9.397, 9.382, 23.574], [5.287, 0.634, 23.996], [3.048, 9.212, 19.86], [1.748, 3.984, 20.206], [0.36, 2.382, 22.178], [4.298, 0.299, 19.641], [5.612, 5.886, 22.177], [5.283, 4.137, 23.991], [3.915, 7.535, 19.118], [4.136, 5.883, 23.562], [8.143, 2.382, 21.991], [5.802, 0.649, 18.321], [1.478, 0.634, 22.46], [6.994, 4.135, 20.302], [0.285, 7.689, 18.761], [1.887, 2.178, 18.32], [8.166, 6.032, 19.782], [0.363, 9.384, 22.179], [8.138, 5.886, 21.991], [1.784, 0.595, 20.344], [9.463, 4.34, 19.628], [4.273, 4.143, 20.15], [1.473, 7.633, 22.456], [5.639, 4.21, 18.569], [3.22, 2.293, 19.824], [7.036, 7.702, 20.389], [2.847, 0.639, 23.935], [0.422, 0.559, 18.787], [0.04, 7.628, 23.989], [2.984, 5.761, 19.808], [5.282, 7.634, 23.993], [2.27, 7.303, 13.196], [4.574, 2.384, 18.275], [8.101, 0.634, 23.953], [5.363, 9.513, 15.03], [4.137, 2.383, 23.564], [6.993, 9.444, 18.255], [2.886, 5.88, 21.973], [9.865, 2.234, 18.318], [1.474, 4.132, 22.457], [2.892, 9.395, 21.974], [7.416, 1.332, 16.116], [5.618, 9.387, 22.183], [8.459, 2.478, 19.871], [3.881, 5.088, 17.864], [2.843, 4.135, 23.93], [9.395, 2.38, 23.574], [0.358, 5.881, 22.174], [9.17, 6.725, 17.978], [8.097, 7.635, 23.948], [6.728, 4.135, 22.473], [0.04, 4.131, 23.992], [6.738, 5.9, 18.289], [2.89, 2.382, 21.973], [9.532, 0.665, 20.241], [2.844, 7.636, 23.925], [9.696, 9.437, 18.381], [8.245, 9.403, 19.906], [1.212, 4.037, 16.509], [9.392, 5.88, 23.573], [6.991, 0.73, 20.211], [8.097, 4.133, 23.947], [8.147, 9.392, 21.992], [0.627, 3.909, 18.405], [0.044, 0.631, 23.994], [1.729, 7.617, 20.4], [6.732, 0.635, 22.477], [8.675, 3.671, 16.11], [5.617, 2.384, 22.184], [6.727, 7.635, 22.474], [1.403, 5.938, 18.506], [10.413, 3.369, 14.87], [8.487, 1.87, 11.756], [3.336, 9.466, 14.272], [5.944, 3.712, 16.408], [1.732, 9.323, 18.354], [9.189, 3.872, 12.895], [7.47, 7.732, 16.934], [1.285, 10.441, 14.472], [1.742, 7.393, 15.779], [9.766, 7.814, 11.718], [3.61, 6.998, 16.899], [4.888, 10.482, 16.668], [9.569, 5.876, 12.499], [5.465, 7.745, 16.133], [3.282, 3.282, 15.883], [4.908, 5.293, 13.191], [1.763, 2.018, 14.806], [7.162, 2.559, 18.23], [9.55, 7.654, 20.291], [8.486, 6.476, 13.836], [6.455, 2.149, 11.992], [4.903, 7.633, 13.435], [0.613, 5.254, 11.348]]}, "structure_after_r2SCAN": {"cell_angstrom": [10.5, 10.5, 29.0], "elements": "O O O Si O Si O Si O O O Si Si O Si O Si O O Si O O O Si Si O O O Si Si O Si O Si O Si O Si O Si O O Si O Si O O O O Si O O O O O O O O O O Si O Si O Si O O O O O Si O Hf Hf O Hf O O O O O O Hf O Hf Hf O Hf O Hf O O O O O Hf Hf Hf O O Hf O Hf O O O O Hf Hf O O O Hf O O O Hf O O Hf O O O Hf O O O O O O Hf O Hf O O O Hf O O Hf O O Hf O Eu U O O O O Eu Eu O O Eu O U O Eu Eu O O O O O O O", "tags": "11101001101000111110100100000011100101010110010010110101001111001000111022211212212212111122111211121212112121212212112221222121211121221212122111111111111111111111111", "positions_angstrom": [[2.547, 5.856, 9.686], [0.716, 5.265, 13.884], [4.818, 0.072, 9.578], [3.048, 6.274, 8.236], [5.542, 5.402, 9.445], [3.704, 4.766, 5.77], [3.866, 1.414, 7.281], [3.631, 10.419, 10.664], [0.58, 9.672, 12.489], [5.513, 8.206, 5.156], [7.061, 5.453, 11.86], [8.765, 9.824, 6.088], [5.03, 0.634, 8.098], [2.208, 0.648, 5.332], [3.647, 8.064, 12.707], [5.818, 0.225, 13.376], [5.611, 6.95, 8.773], [8.96, 1.121, 13.627], [8.724, 10.201, 11.427], [8.962, 6.721, 6.28], [3.556, 8.973, 11.374], [8.94, 5.704, 7.559], [10.147, 10.12, 5.244], [2.212, 4.745, 10.797], [7.987, 1.631, 8.075], [7.657, 6.452, 5.309], [0.04, 3.918, 8.716], [5.44, 9.821, 7.206], [5.764, 9.775, 5.599], [8.961, 4.293, 8.356], [2.098, 3.266, 10.083], [8.664, 0.081, 14.915], [0.534, 1.407, 8.679], [3.611, 1.467, 5.68], [2.461, 5.691, 5.167], [7.704, 2.618, 16.085], [8.666, 0.412, 7.278], [5.171, 1.543, 12.708], [1.766, 6.825, 7.414], [0.988, 10.356, 8.878], [6.324, 6.992, 7.353], [8.154, 4.709, 9.727], [1.975, 6.225, 14.274], [6.371, 1.542, 8.148], [6.106, 6.777, 5.748], [7.857, 9.187, 14.686], [8.414, 3.063, 7.426], [5.112, 5.533, 5.344], [2.328, 10.551, 9.748], [1.471, 6.856, 5.805], [6.825, 7.318, 9.844], [0.044, 9.402, 9.79], [4.819, 0.511, 5.004], [4.702, 2.727, 13.703], [8.879, 8.308, 6.684], [3.371, 5.442, 14.676], [3.632, 4.993, 7.391], [3.628, 3.132, 5.358], [3.323, 4.715, 11.925], [8.389, 1.755, 9.643], [10.056, 9.199, 11.349], [3.911, 1.083, 11.758], [1.202, 9.896, 5.75], [1.726, 8.403, 5.271], [6.94, 5.694, 10.288], [1.096, 9.805, 7.355], [4.09, 7.516, 8.434], [7.354, 10.024, 5.272], [10.13, -0.049, 15.549], [10.457, 2.209, 11.067], [0.657, 2.702, 9.63], [10.402, 6.494, 5.538], [4.564, 9.064, 22.958], [9.82, 9.059, 22.97], [5.71, 0.31, 23.392], [3.457, 8.935, 19.292], [2.183, 3.69, 19.656], [0.784, 2.058, 21.573], [4.723, 0.019, 19.091], [6.036, 5.562, 21.573], [5.706, 3.813, 23.387], [4.381, 7.261, 18.673], [4.56, 5.56, 22.957], [8.566, 2.059, 21.387], [6.284, 0.285, 17.789], [1.902, 0.31, 21.855], [7.41, 3.829, 19.738], [0.738, 7.346, 18.142], [2.36, 1.934, 17.754], [8.616, 5.713, 19.224], [0.787, 9.06, 21.574], [8.562, 5.562, 21.386], [2.188, 0.275, 19.727], [9.888, 4.011, 19.149], [4.696, 3.785, 19.59], [1.896, 7.309, 21.851], [6.068, 3.933, 18.046], [3.68, 1.951, 19.267], [7.466, 7.373, 19.792], [3.27, 0.315, 23.33], [0.818, 0.245, 18.19], [0.464, 7.305, 23.385], [3.451, 5.444, 19.251], [5.706, 7.311, 23.388], [2.282, 7.176, 12.93], [5.011, 2.067, 17.662], [8.524, 0.311, 23.348], [5.723, 9.152, 14.59], [4.561, 2.06, 22.96], [7.498, 9.131, 17.641], [3.309, 5.557, 21.368], [10.322, 1.955, 17.814], [1.898, 3.808, 21.852], [3.315, 9.071, 21.37], [7.547, 0.992, 15.744], [6.042, 9.063, 21.578], [8.889, 2.158, 19.322], [4.355, 4.895, 17.376], [3.267, 3.812, 23.326], [9.818, 2.056, 22.969], [0.781, 5.558, 21.569], [9.674, 6.28, 17.416], [8.521, 7.311, 23.343], [7.152, 3.811, 21.869], [0.463, 3.807, 23.387], [7.203, 5.566, 17.73], [3.314, 2.058, 21.369], [9.932, 0.326, 19.625], [3.267, 7.312, 23.32], [10.196, 9.079, 17.842], [8.692, 9.035, 19.306], [1.544, 3.729, 16.028], [9.816, 5.557, 22.968], [7.402, 0.392, 19.62], [8.52, 3.81, 23.343], [8.57, 9.068, 21.387], [1.021, 3.651, 17.939], [0.468, 0.308, 23.39], [2.121, 7.355, 19.79], [7.156, 0.312, 21.872], [9.077, 3.222, 15.622], [6.04, 2.061, 21.579], [7.151, 7.312, 21.87], [1.893, 5.62, 17.945], [10.848, 2.882, 14.426], [8.526, 1.729, 11.676], [3.688, 9.013, 14.073], [6.379, 3.514, 15.9], [2.247, 9.014, 17.683], [9.112, 3.703, 12.693], [7.961, 7.176, 16.208], [1.509, 9.764, 14.461], [1.711, 7.312, 15.474], [9.634, 7.619, 11.615], [3.916, 6.923, 16.442], [5.231, 9.935, 16.28], [9.538, 5.698, 12.457], [5.851, 7.281, 15.435], [3.58, 2.741, 15.766], [5.079, 5.025, 13.122], [2.068, 1.382, 14.695], [7.575, 2.289, 17.739], [9.969, 7.305, 19.667], [8.679, 6.334, 14.025], [6.489, 2.146, 11.838], [5.032, 7.277, 12.781], [0.632, 5.112, 11.281]]}, "run_times": ["melt and quench of 2 cells with the learned potential PET-MAD, 64 runs (167 atoms): 3,577 to 6,317 s each on 4 vCPUs (AMD EPYC, Intel Xeon).", "r²SCAN relaxation in VASP, 128 runs (167 atoms): 1,064 to 16,756 s each on 16 vCPUs (AMD EPYC, Intel Xeon).", "HSE06 single point in VASP, 4 runs (167 atoms): 1,799 to 2,546 s each on 16 vCPUs (AMD EPYC)."]}